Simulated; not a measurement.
{"fragment": "Co(CH3N(CH3)CH2CHN(CH3)CH3)", "formula": "CoC6H15N2", "face": "Co(0001)", "about": "Part of a network of reactions for the thermal atomic layer deposition of Co on itself. The slab was cut from the crystal at rev-vdW-DF2's lattice (a = 2.478, c = 4.003 Å), and is 6.0 Å thick, with its lowest 50% of atoms held. It's a magnet in rev-vdW-DF2, with up to 1.7 μB on an atom, and the learned potentials that proposed its structures take no spin. In rev-vdW-DF2's tests of this slab with Cl, CO and an adatom, a finer k-mesh than the energies' moved an energy of adsorption by up to 0.02 eV (1.2%), a wider cell (where the site was the same) by 0.01 eV (0.7%), and more held layers by 0.02 eV (0.9%), where the percentages are of those energies' mean size. r²SCAN+rVV10 makes the clean slab a stronger magnet than rev-vdW-DF2 does (1.80 μB an atom against 1.67), and can stand apart on it: counted from CH₄ and H₂, it puts a C atom 0.67 eV higher, against at most 0.13 on the pure metals without spin.", "method": "Plane-wave PAW DFT. rev-vdW-DF2 made the structures and vibrations, from starts that learned potentials proposed, and r²SCAN+rVV10, optB88-vdW and RPBE are single points on those structures. optB88-vdW is close kin to rev-vdW-DF2, so their agreement shows little, and RPBE has no dispersion, so it binds large fragments too weakly. A star marks what is adsorbed. Each fragment is alone in its cell on a clean face, where a film that grows is crowded and rough. Energies are electronic, with no zero-point energy unless they say so. The slab is Co64, with its lowest 32 atoms held, in a cell of 0.85 nm² by 25 Å, with a dipole correction. Its k-mesh is 2×2 shifted for structures and 3×3 shifted for energies, which are extrapolated from a Gaussian smearing of 0.2 eV. Each energy had a search for lower electronic states. rev-vdW-DF2's also tested for a magnet, and the other methods have spin only where it found one. Free molecules and solids were relaxed in rev-vdW-DF2 too, in cells and meshes of their own, and each method has one cutoff for them and the slab. Atoms count as bonded within 1.22 times the sum of their covalent radii plus 0.1 Å, and hollows of different stacking aren't told apart. Wavenumbers are with the slab held still, so by the reduced mass the stretch of a bond to one of its atoms is too low, by up to about half where that atom is much the lighter.", "search": "The learned potential PET-MAD relaxed 112 starts, which were made by docking it at random sites. It then tried 96 changes to the lowest. Another learned potential relaxed 144 more starts. DFT relaxed 6 of the proposed structures. Its state came from none of those searches' starts, but from a second search or a saddle's descent.", "known_errors": ["Against 9 binding energies of H, O and small molecules on Ru, Rh and Ir, derived from measurements, the mean absolute error was 0.33 eV (29% of the mean size) in rev-vdW-DF2, 0.49 (43%) in r²SCAN+rVV10, 0.33 (29%) in optB88-vdW and 0.29 (25%) in RPBE. In rev-vdW-DF2, all of them were too strong. RPBE's error is mostly that of NH₃ and two alkanes, which it binds too weakly or not at all. In rev-vdW-DF2, 7 differences between them of over 0.2 eV (0.61 on average) were 25% off, and 100% had the right sign. So rev-vdW-DF2 missed our pass mark (0.2 eV and 25%, with differences under 50% off and 85% right in sign). Trends between faces are barely tested. No measured case had a halogen, a precursor or a large ligand, or was on Mo or a compound.", "In all 26 whole reactions that were checked against tabulated enthalpies (of metal halides, carbonyls and RuO₄), all four methods put the way from the gaseous precursor to the film too far uphill, by a mean 1.6 to 1.9 eV a molecule (47% to 57% of the mean size). Their spread doesn't show this error, and how it's shared among the steps is unknown.", "A random 75 early fragments were searched again, about three times as hard and from another seed. In rev-vdW-DF2 that found a state over 0.1 eV lower (3% of a mean formation energy) in 6 of them, by at most 0.8 eV. The larger ones among them had had about 50 to 65 starts on PET-MAD, where later ones have 112."], "first_starts_that_became_something_else_on_PET-MAD": {"CoH(CH3N(CH3)CH2CHN(CH2)CH3)*": 5, "Co(CH3N(CH3)CHCHN(CH3)CH3)* + H*": 3, "CoH(CH3N(CH3)CH2CHN(CH)CH3)* + H*": 2, "Co(CH3N(CH3)CH2CHN(CH2)CH3)* + H*": 1}, "formation_energy_eV": {"reaction": "Co(solid) + 6 CH4(g) + 2 NH3(g) → Co(CH3N(CH3)CH2CHN(CH3)CH3)* + 7.5 H2(g)", "rev-vdW-DF2": 5.46, "r²SCAN+rVV10": 5.95, "optB88-vdW": 5.3, "RPBE": 8.71, "range": "3.41 eV, 54% of their mean size (0.65 eV without RPBE)", "signs": "agree"}, "in_rev-vdW-DF2": {"bonded": "Co to 3 Co; N to 1 Co; C to 1 Co", "bonds_to_the_slab_Å": {"Co1–Co(s)": [2.21, 2.22, 2.31], "N6–Co(s)": [2.1], "C11–Co(s)": [2.04]}, "own_bonds_Å": {"C2–N6": 1.48, "N6–C7": 1.48, "N6–C11": 1.5, "C11–C13": 1.54, "Co1–N16": 2.04, "C13–N16": 1.49, "N16–C17": 1.48, "N16–C21": 1.48}, "bader_charge_e": -0.03, "bader_charges_e": {"Co1": 0.2, "C2": 0.29, "N6": -0.93, "C7": 0.29, "C11": 0.07, "C13": 0.29, "N16": -0.96, "C17": 0.29, "C21": 0.3}, "work_function_eV": {"clean": 5.21, "with_it": 2.89}, "d_band_centre_of_the_bonded_atoms_when_clean_eV": -1.39, "moment_of_the_cell_μB": {"clean": 106.89, "with_it": 107.66}, "largest_move_of_a_slab_atom_Å": 0.21, "wavenumbers_cm-1": "50 81 85 118 127 132 149 182 193 199 220 245 270 284 294 298 323 346 424 431 462 490 519 552 780 826 905 941 959 993 1002 1008 1067 1078 1078 1110 1142 1155 1186 1212 1219 1272 1292 1342 1369 1388 1392 1405 1407 1419 1423 1427 1431 1437 1442 1447 1452 2770 2799 2855 2861 2878 2884 2917 2959 2976 2982 2990 2998 2999 3032 3034", "poses_and_their_eV_above_it_on_the_structures_mesh": [["Co to 3 Co; N to 1 Co; C to 1 Co", 0.0], ["Co to 3 Co; N to 1 Co; C to 1 Co", 0.19], ["Co to 4 Co; N to 1 Co; C to 1 Co", 0.19], ["Co to 4 Co; N to 1 Co; C to 1 Co; H to 1 Co", 0.24], ["Co to 3 Co; N to 1 Co", 0.29], ["Co to 3 Co; N to 1 Co", 0.32]], "structure_Å": "Co1 0.00 0.00 1.66; C2 -4.59 2.53 2.78; H3 -5.48 3.16 2.64; H4 -4.76 1.56 2.29; H5 -4.45 2.36 3.87; N6 -3.42 3.21 2.19; C7 -3.13 4.42 2.98; H8 -2.89 4.16 4.03; H9 -4.01 5.08 2.96; H10 -2.28 4.96 2.53; C11 -2.23 2.32 2.02; H12 -1.37 3.03 2.05; C13 -2.05 1.35 3.21; H14 -2.71 0.48 3.09; H15 -2.33 1.87 4.16; N16 -0.67 0.83 3.40; C17 0.26 1.90 3.83; H18 -0.10 2.36 4.77; H19 1.25 1.46 3.99; H20 0.35 2.66 3.05; C21 -0.71 -0.24 4.42; H22 -1.08 0.16 5.39; H23 0.30 -0.64 4.57; H24 -1.37 -1.05 4.08; Co(s) -1.16 -0.86 -0.02; Co(s) 1.41 -0.83 0.03; Co(s) 0.18 1.39 -0.05; Co(s) -3.61 3.49 0.12; Co(s) -2.30 1.36 0.21"}, "run_times": ["a search for a fragment's poses with the learned potential PET-MAD (88 atoms): 1,134 s on 16 vCPUs (AMD EPYC).", "relaxations with a learned potential, and not DFT (88 atoms): 32 s on one shared H100.", "rev-vdW-DF2 relaxation of a slab, 7 runs (64 to 88 atoms): 82 to 2,130 s each on 16 vCPUs (AMD EPYC, Intel Xeon).", "rev-vdW-DF2 single point on a slab, with a search for lower electronic states, 3 runs (64 to 88 atoms): 125 to 431 s each on 16 vCPUs (AMD EPYC, Intel Xeon).", "r²SCAN+rVV10 single point on a slab, with a search for lower electronic states, 2 runs (64 to 88 atoms): 301 to 669 s each on 16 vCPUs (AMD EPYC, Intel Xeon).", "optB88-vdW single point on a slab, with a search for lower electronic states, 2 runs (64 to 88 atoms): 136 to 178 s each on 16 vCPUs (AMD EPYC).", "RPBE single point on a slab, with a search for lower electronic states, 2 runs (64 to 88 atoms): 103 to 152 s each on 16 vCPUs (AMD EPYC).", "rev-vdW-DF2 force constants of an adsorbate by finite differences in the DFT code, 4 runs (88 atoms): 888 to 2,507 s each on 16 vCPUs (AMD EPYC, Intel Xeon)."]}